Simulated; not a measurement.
{"formula": "NiSi64", "space_group": "P-43m", "property": "lattice thermal conductivity", "of": {"temperature_K": 300}, "method": {"name": "harmonic phonons by finite displacements in r²SCAN", "program": "Our DFT code for the forces and phonopy 4.13 for the interpolation, with our own scripts for the force constants and sums", "known_error": "In our tests of r²SCAN, 11 of 136 crystals with a measured structure had an imaginary mode, and in 7 crystals whose lowest mode was at 20i to 73i cm⁻¹, VASP's lay within 9 cm⁻¹ of it."}, "notes": ["The remaining notes are on the crystal's structure and ground state.", "In an intermetallic compound, boride, carbide or silicide of a transition metal, the gap in r²SCAN can be too wide as well as too narrow."], "caution": "Some of these results are doubtful; see the notes after them.", "values": {"conductivity_W_per_m_K": null}, "structure": {"cell": {"a": 10.888}, "sites": [["Ni", "1a", 0, 0, 0], ["Si", "4e", 0.1268, 0.1268, 0.1268], ["Si", "4e", 0.2513, 0.2513, 0.2513], ["Si", "4e", 0.625, 0.625, 0.625], ["Si", "4e", 0.7499, 0.7499, 0.7499], ["Si", "6f", 0.2493, 0, 0], ["Si", "6g", 0.2501, 0.5, 0.5], ["Si", "12h", 0.2496, 0.5, 0], ["Si", "12i", 0.125, 0.125, 0.6256], ["Si", "12i", 0.3753, 0.3753, 0.1247]], "relaxed_in": "r²SCAN", "starting_structure": "a calculated one from the Open Quantum Materials Database"}, "ground_state": {"method": "r²SCAN", "program": "our DFT code", "energy_above_hull_meV_per_atom": 30, "magnetic_order": "none"}, "notes_on_the_results": {"notes": ["No conductivity was calculated, since the Boltzmann equation needs every phonon to be real.", "There are imaginary modes at 4 of the 4 wavevectors that were calculated. The lowest calculated mode is 39i cm⁻¹ at Γ. It has 81% of its kinetic energy on Ni and 19% on Si. Ni moves furthest. So the crystal would distort at 0 K, unless zero-point motion prevents it. Heat can make such a structure stable, which harmonic phonons can't show."]}, "run_times": {"this_property": ["Our DFT code, r²SCAN single point, 92 runs: from 62 s (65 atoms, 4×4×4 k-mesh) to 6.3 min (130 atoms, 32 k-points) on 16 vCPUs, summing to 5.2 h.", "Our DFT code, r²SCAN DFPT permittivity and Born charges with their ground state (65 atoms, 32 k-points, further k-points of its own for the field's response): 3.5 min on 16 vCPUs (AMD EPYC).", "phonopy, phonon spectrum and thermal properties from given force constants (65 atoms): 9 s on 4 vCPUs (AMD EPYC).", "phonopy, phonon density of states from given force constants (65 atoms): 3 s on 4 vCPUs (AMD EPYC).", "Together these used 85 vCPU-hours."]}}